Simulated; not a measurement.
{"material": "HfO2 with Al on 12.5% of the cation sites and compensating vacancies on 3.12% of the O sites, with the dopants in quasi-random arrangement 2, stress-free", "wanted": "its permittivity, stiffness and piezoelectric constants", "series": ["HfO2 with 4 Al on cation sites and 2 anion vacancies, in a cell of 32 formula units, stress-free: the dopants' arrangement changes", "HfO2 with 2n Al on cation sites and n anion vacancies, in a cell of 32 formula units, with the dopants in quasi-random arrangement 2, stress-free: the number n changes", "HfO2 with 4 X on cation sites and 2 anion vacancies, in a cell of 32 formula units, with the dopants in quasi-random arrangement 2, stress-free: the element X changes"], "method": "Plane-wave PAW DFT in our DFT code, at 0 K, in a neutral periodic cell of 32 formula units, Hf28Al4O62, with a smooth cutoff centred at 570 eV (510 in HSE06). Structures were searched with the learned potential PET-MAD, and relaxed on the forces of r²SCAN+rVV10. The cations are in one fixed quasi-random arrangement. Vacancies and guest anions are on the lowest sites that a search of each stress-free phase found. The search for the tetragonal phase leans against forms in which Hf and Zr lose their eighth bond, so such a form can lie lower. The cell's edges are relaxed and its angles held, but for the monoclinic one. Values in r²SCAN, PBEsol, LDA and HSE06 are each relaxed again in that functional, on its own lattice. Gaps are between the last filled and the first empty level on four k-points that include Γ, after a search for lower electronic states. Optical permittivities and Born charges are by perturbation theory, on k-points that our DFT code refines. The ions' harmonic response, the stiffness and the Berry phases are by finite differences on the k-point (¼, ¼, ¼), and in HSE06 on those four points.", "definitions": "Permittivities are relative and at fixed strain, stiffnesses are at fixed field, and piezoelectric constants are the proper ones. All are those of one domain, with no part from moving walls, hopping defects or a change of phase. Axes 1, 2 and 3 are x, y and z, which lie along or near each cell's a, b and c. In the polar phase a is the long axis, and c points along the polarisation as counted from the fluorite structure. The tetragonal phase has a cell like the fluorite's, and its fourfold axis is that of its largest shift, which is usually a. d33f is along c, with the plane across it clamped. A mean is a third of the trace. The effective polar frequency is that at which one vibration with all the Born charges' strength would give the ions' part of the permittivity. The shifts are means along axis 3, for a field or a strain along it, and linearity is tested only there. Coordinations are Hoppe's effective ones.", "known_errors": ["Mean errors of r²SCAN+rVV10 against measurements at room temperature, with marks that were set beforehand: monoclinic and polar fluorites' static permittivity, 17% on 4 values (mark 25%); bulk yttria-stabilised zirconia's static permittivity, 21% on 4 values (mark 20%) and 44% on 1 change with doping, which misses; doped tetragonal and cubic films' static permittivity, 41% on 6 values (mark 25%), which misses; yttria-stabilised zirconia's optical permittivity, 9% on 1 value (mark 10%).", "For HfO2 and its alloys alone, the sizes were off by these amounts: static permittivity −31 to +145% (8 values).", "For ZrO2 and its alloys alone, the sizes were off by these amounts: static permittivity −11 to +27% (6 values); optical permittivity +9% (1 value).", "Laboratories differ by up to about half on these permittivities. Stiffnesses, piezoelectric constants, strained films and uncompensated vacancies weren't checked against measurements.", "Against denser k-meshes, in one or two doped cells, the semilocal permittivities, stiffnesses and e33 moved by 0.2% at most, and the shears' e by under 2%, but the one k-point splits tetragonal HfO2's two equal principal values by up to 6%.", "In 16 polar cells VASP, along our DFT code's patterns of shifts, differed on average by 2.9% in the ions' part of ε33, 3.7% in e33 and 0.6% in C33.", "In 3 doped hafnias, the standard deviation between two or three quasi-random arrangements was 0 to 2% in the monoclinic phase's mean static permittivity, 1 to 5% in the polar one's, 18 to 39% in the tetragonal one's and 7 to 43% in e33.", "In 5 doped zirconias, the standard deviation between two or three quasi-random arrangements was 0 to 1% in the monoclinic phase's mean static permittivity, 1 to 10% in the polar one's, 2 to 7% in the tetragonal one's and 3 to 32% in e33."], "doubts": ["Some of these results are doubtful; see the notes after them."], "phases": {"polar orthorhombic (Pca2₁)": {"mean_static_permittivity": {"r²SCAN+rVV10": 21.3, "r²SCAN": 21.9, "PBEsol": 22.6, "LDA": 22.3, "HSE06": 21.2}, "static_permittivity_11_22_33": {"r²SCAN+rVV10": [18.8, 22.9, 22.2], "r²SCAN": [19.2, 23.7, 23.0], "PBEsol": [20.0, 24.6, 23.3], "LDA": [19.5, 25.1, 22.3], "HSE06": [18.6, 22.7, 22.4]}, "mean_optical_permittivity": {"r²SCAN+rVV10": 4.52, "r²SCAN": 4.49, "PBEsol": 4.9, "LDA": 4.93, "HSE06": 4.22}, "e33_C_per_m2": {"r²SCAN+rVV10": -1.39, "r²SCAN": -1.34, "PBEsol": -1.39, "LDA": -1.77, "HSE06": -1.26}, "e31_C_per_m2": {"r²SCAN+rVV10": -1.69, "r²SCAN": -1.97, "PBEsol": -1.66, "LDA": -1.63, "HSE06": -1.88}, "e32_C_per_m2": {"r²SCAN+rVV10": -1.44, "r²SCAN": -1.48, "PBEsol": -1.43, "LDA": -1.49, "HSE06": -1.39}, "e15_C_per_m2": {"r²SCAN+rVV10": -0.33, "r²SCAN": -0.34, "PBEsol": -0.31, "LDA": -0.53, "HSE06": -0.3}, "e24_C_per_m2": {"r²SCAN+rVV10": 0.61, "r²SCAN": 0.56, "PBEsol": 0.64, "LDA": 0.54, "HSE06": 0.43}, "d33_pm_per_V": {"r²SCAN+rVV10": -3.3, "r²SCAN": -3.1, "PBEsol": -3.4, "LDA": -11.1, "HSE06": -2.5}, "d31_pm_per_V": {"r²SCAN+rVV10": -4.6, "r²SCAN": -6.3, "PBEsol": -4.6, "LDA": -9.5, "HSE06": -5.8}, "d32_pm_per_V": {"r²SCAN+rVV10": -2.1, "r²SCAN": -2.1, "PBEsol": -2.3, "LDA": -2.3, "HSE06": -1.8}, "d15_pm_per_V": {"r²SCAN+rVV10": -7.5, "r²SCAN": -9.2, "PBEsol": -7.7, "LDA": -30.2, "HSE06": -7.5}, "d24_pm_per_V": {"r²SCAN+rVV10": 6.6, "r²SCAN": 6.8, "PBEsol": 7.6, "LDA": -6.9, "HSE06": 5.0}, "d33f_pm_per_V": {"r²SCAN+rVV10": -4.86, "r²SCAN": -4.85, "PBEsol": -5.12, "LDA": -11.12, "HSE06": -4.17}, "C11_C22_C33_GPa": {"r²SCAN+rVV10": [318, 373, 359], "r²SCAN": [284, 367, 355], "PBEsol": [306, 355, 343], "LDA": [329, 373, 340], "HSE06": [277, 371, 360]}, "C23_C13_C12_GPa": {"r²SCAN+rVV10": [118, 82, 120], "r²SCAN": [116, 70, 106], "PBEsol": [114, 83, 117], "LDA": [112, 78, 127], "HSE06": [117, 68, 104]}, "C44_C55_C66_GPa": {"r²SCAN+rVV10": [83, 48, 112], "r²SCAN": [84, 41, 105], "PBEsol": [76, 44, 105], "LDA": [77, 33, 114], "HSE06": [86, 42, 103]}, "Hill_bulk_and_shear_moduli_GPa": {"r²SCAN+rVV10": [182, 90], "r²SCAN": [170, 85], "PBEsol": [175, 84], "LDA": [154, 74], "HSE06": [172, 86]}, "gap_eV": {"r²SCAN+rVV10": 4.41, "r²SCAN": 4.51, "PBEsol": 3.93, "LDA": 3.87, "HSE06": 5.67}, "lattice_constants_A": {"r²SCAN+rVV10": [5.205, 4.984, 5.029], "r²SCAN": [5.227, 4.996, 5.046], "PBEsol": [5.202, 4.986, 5.028], "LDA": [5.148, 4.946, 4.981], "HSE06": [5.23, 4.999, 5.05]}, "what_explains_them_in_r²SCAN+rVV10": {"volume_per_cation_site_A3": 32.61, "density_g_per_cm3": 9.703, "by_element": {"Al": {"coordination": 4.6, "bond_A": 1.862, "bader_charge_e": 2.59, "mean_born_charge_e": 3.24, "shift_against_O_pm_per_MV_per_cm": 0.5, "shift_against_O_pm_per_percent_of_strain": -1.16}, "Hf": {"coordination": 6.5, "bond_A": 2.119, "bader_charge_e": 2.73, "mean_born_charge_e": 5.12, "shift_against_O_pm_per_MV_per_cm": 0.78, "shift_against_O_pm_per_percent_of_strain": -0.97}, "O": {"coordination": 3.1, "bond_A": 2.079, "bader_charge_e": -1.4, "mean_born_charge_e": -2.52}}, "largest_shear_stress_that_the_held_shape_leaves_GPa": 1.3, "anions'_mean_polar_shift_A": 0.217, "vacancies'_and_guest_anions'_sites": [{"what": "anion vacancy", "bonded_sites": ["Al", "Al", "Hf", "Hf"], "nearest_dopant_A": 2.1, "nearest_vacancy_A": 2.5}, {"what": "anion vacancy", "bonded_sites": ["Al", "Al", "Hf"], "nearest_dopant_A": 2.1, "nearest_vacancy_A": 2.5}], "effective_polar_frequency_per_cm": 301, "ions'_part_of_the_permittivity_33": {"linear": 17.7, "between fields of ±1 MV/cm": 17.7}, "with_the_ions_clamped": {"e33_C_per_m2": 0.48, "C33_GPa": 445}, "ions'_part_of_e33_C_per_m2": {"linear": -1.87, "between strains of ±0.5%": -1.88}}}, "tetragonal (P4₂/nmc)": {"mean_static_permittivity": {"r²SCAN+rVV10": 25.3, "r²SCAN": 26.0, "PBEsol": 27.7, "LDA": 27.4, "HSE06": 25.0}, "static_permittivity's_principal_values": {"r²SCAN+rVV10": [17.6, 28.0, 30.3], "r²SCAN": [17.8, 28.3, 31.8], "PBEsol": [18.7, 31.0, 33.3], "LDA": [18.2, 29.4, 34.6], "HSE06": [17.5, 27.1, 30.5]}, "mean_optical_permittivity": {"r²SCAN+rVV10": 4.48, "r²SCAN": 4.45, "PBEsol": 4.86, "LDA": 4.88, "HSE06": 4.2}, "Hill_bulk_and_shear_moduli_GPa": {"r²SCAN+rVV10": [204, 78]}, "gap_eV": {"r²SCAN+rVV10": 4.94, "r²SCAN": 4.96, "PBEsol": 4.4, "LDA": 4.34, "HSE06": 6.13}, "lattice_constants_A": {"r²SCAN+rVV10": [5.168, 5.026, 5.049], "r²SCAN": [5.189, 5.038, 5.061], "PBEsol": [5.163, 5.027, 5.05], "LDA": [5.106, 4.986, 5.008], "HSE06": [5.186, 5.041, 5.061]}, "share_of_Hf_and_Zr_with_eight_bonds_of_those_that_vacancies_allow": {"r²SCAN+rVV10": 0.43, "r²SCAN": 0.38, "PBEsol": 0.48, "LDA": 0.48, "HSE06": 0.43}, "what_explains_them_in_r²SCAN+rVV10": {"volume_per_cation_site_A3": 32.79, "density_g_per_cm3": 9.65, "by_element": {"Al": {"coordination": 4.5, "bond_A": 1.826, "bader_charge_e": 2.58, "mean_born_charge_e": 3.1, "shift_against_O_pm_per_MV_per_cm": 0.63}, "Hf": {"coordination": 6.5, "bond_A": 2.121, "bader_charge_e": 2.73, "mean_born_charge_e": 5.11, "shift_against_O_pm_per_MV_per_cm": 1.1}, "O": {"coordination": 3.0, "bond_A": 2.073, "bader_charge_e": -1.4, "mean_born_charge_e": -2.51}}, "largest_shear_stress_that_the_held_shape_leaves_GPa": 1.6, "anions'_mean_tetragonal_shift_along_a_b_c_A": [0.32, 0.04, 0.01], "vacancies'_and_guest_anions'_sites": [{"what": "anion vacancy", "bonded_sites": ["Al", "Hf", "Hf", "Hf"], "nearest_dopant_A": 2.1, "nearest_vacancy_A": 5.3}, {"what": "anion vacancy", "bonded_sites": ["Al", "Al", "Hf", "Hf"], "nearest_dopant_A": 2.1, "nearest_vacancy_A": 5.3}], "effective_polar_frequency_per_cm": 268, "ions'_part_of_the_permittivity_33": {"linear": 24.7, "between fields of ±1 MV/cm": 24.8}}}, "monoclinic (P2₁/c)": {"mean_static_permittivity": {"r²SCAN+rVV10": 16.7, "r²SCAN": 17.1, "PBEsol": 17.6, "LDA": 16.8, "HSE06": 16.6}, "static_permittivity's_principal_values": {"r²SCAN+rVV10": [14.0, 16.9, 19.1], "r²SCAN": [14.4, 17.3, 19.6], "PBEsol": [14.7, 17.8, 20.2], "LDA": [14.1, 17.0, 19.2], "HSE06": [14.2, 16.7, 18.9]}, "mean_optical_permittivity": {"r²SCAN+rVV10": 4.4, "r²SCAN": 4.37, "PBEsol": 4.75, "LDA": 4.78, "HSE06": 4.11}, "Hill_bulk_and_shear_moduli_GPa": {"r²SCAN+rVV10": [189, 98]}, "gap_eV": {"r²SCAN+rVV10": 4.55, "r²SCAN": 4.57, "PBEsol": 3.98, "LDA": 3.96, "HSE06": 5.67}, "lattice_constants_A": {"r²SCAN+rVV10": [5.218, 5.069, 5.118], "r²SCAN": [5.246, 5.09, 5.121], "PBEsol": [5.225, 5.073, 5.119], "LDA": [5.171, 5.026, 5.081], "HSE06": [5.252, 5.1, 5.117]}, "what_explains_them_in_r²SCAN+rVV10": {"angles_deg": [90.0, 90.0, 98.7], "volume_per_cation_site_A3": 33.46, "density_g_per_cm3": 9.457, "by_element": {"Al": {"coordination": 5.1, "bond_A": 1.9, "bader_charge_e": 2.59, "mean_born_charge_e": 3.26, "shift_against_O_pm_per_MV_per_cm": 0.46}, "Hf": {"coordination": 6.6, "bond_A": 2.117, "bader_charge_e": 2.72, "mean_born_charge_e": 5.05, "shift_against_O_pm_per_MV_per_cm": 0.48}, "O": {"coordination": 3.3, "bond_A": 2.085, "bader_charge_e": -1.39, "mean_born_charge_e": -2.49}}, "largest_shear_stress_that_the_held_shape_leaves_GPa": 2.0, "vacancies'_and_guest_anions'_sites": [{"what": "anion vacancy", "bonded_sites": ["Al", "Al", "Hf"], "nearest_dopant_A": 2.1, "nearest_vacancy_A": 2.5}, {"what": "anion vacancy", "bonded_sites": ["Al", "Al", "Hf"], "nearest_dopant_A": 2.1, "nearest_vacancy_A": 2.5}], "effective_polar_frequency_per_cm": 348, "ions'_part_of_the_permittivity_33": {"linear": 12.4, "between fields of ±1 MV/cm": 12.4}}}}, "changes": {"from": "HfO2 with Al on 12.5% of the cation sites and compensating vacancies on 3.12% of the O sites, stress-free", "the polar phase's mean static permittivity": {"r²SCAN+rVV10": -2.0, "r²SCAN": -2.1, "PBEsol": -2.0, "LDA": -0.3, "HSE06": -2.2, "methods_agree_on_the_sign": "yes"}, "the polar phase's e33, in C/m²": {"r²SCAN+rVV10": 1.05, "r²SCAN": 1.09, "PBEsol": 0.97, "LDA": 0.32, "HSE06": 1.09, "methods_agree_on_the_sign": "yes"}, "the polar phase's d33 with its plane clamped, in pm/V": {"r²SCAN+rVV10": 2.19, "r²SCAN": 2.48, "PBEsol": 2.05, "LDA": -5.29, "HSE06": 2.78, "methods_agree_on_the_sign": "no"}, "the tetragonal phase's mean static permittivity": {"r²SCAN+rVV10": -6.8, "r²SCAN": -3.6, "PBEsol": -4.6, "LDA": 1.0, "HSE06": -2.8, "methods_agree_on_the_sign": "no", "note": "In at least one method the other case's tetragonal cell is far from its pure phase."}, "the monoclinic phase's mean static permittivity": {"r²SCAN+rVV10": -0.5, "r²SCAN": -0.8, "PBEsol": -0.5, "LDA": -0.4, "HSE06": -0.7, "methods_agree_on_the_sign": "yes"}}, "r²SCAN+rVV10_structure_of_the_polar_phase": {"cell_A": [[10.409, 0.0, 0.0], [0.0, 9.967, 0.0], [0.0, 0.0, 10.058]], "fractional_positions": {"Al": "0.0022 0.0145 0.9520; 0.0300 0.7535 0.7442; 0.7566 0.9797 0.2928; 0.7517 0.5013 0.7291", "Hf": "0.9813 0.9824 0.5098; 0.0277 0.7521 0.2633; 0.9757 0.5079 0.9909; 0.9863 0.4899 0.5008; 0.0133 0.2679 0.7398; 0.0075 0.2424 0.2435; 0.7674 0.9925 0.7654; 0.7502 0.7474 0.9833; 0.7367 0.7544 0.5177; 0.7663 0.4875 0.2574; 0.7247 0.2854 0.9827; 0.7343 0.2515 0.5025; 0.4849 0.9981 0.9980; 0.4852 0.9886 0.5062; 0.5150 0.7556 0.7575; 0.5330 0.7577 0.2518; 0.4761 0.4980 0.0077; 0.4864 0.4935 0.4967; 0.5082 0.2631 0.7477; 0.5222 0.2503 0.2510; 0.2618 0.9900 0.7537; 0.2701 0.9853 0.2532; 0.2264 0.7606 0.9995; 0.2359 0.7593 0.5097; 0.2605 0.4959 0.7492; 0.2623 0.4839 0.2498; 0.2263 0.2559 0.9992; 0.2336 0.2540 0.4942", "O": "0.8569 0.9178 0.9479; 0.8912 0.8516 0.6583; 0.8666 0.8458 0.3822; 0.9262 0.6632 0.8640; 0.8202 0.5856 0.5860; 0.9325 0.5866 0.3298; 0.8220 0.6000 0.0952; 0.8431 0.4036 0.8545; 0.8847 0.3469 0.6124; 0.8652 0.3447 0.3664; 0.8772 0.3455 0.1075; 0.9263 0.1120 0.8229; 0.8144 0.0790 0.5737; 0.9179 0.0725 0.3081; 0.6178 0.8874 0.8863; 0.6346 0.8953 0.6385; 0.6212 0.8916 0.3889; 0.6948 0.8770 0.1541; 0.6814 0.6470 0.8129; 0.5637 0.6620 0.5759; 0.6812 0.6452 0.3442; 0.5728 0.6654 0.0681; 0.5941 0.3909 0.8824; 0.6374 0.3989 0.6335; 0.6165 0.3825 0.3789; 0.6301 0.4016 0.1272; 0.6800 0.1629 0.8217; 0.5649 0.1609 0.5740; 0.6817 0.1427 0.3263; 0.5896 0.1523 0.0741; 0.3635 0.8577 0.8811; 0.3831 0.8543 0.6323; 0.3701 0.8497 0.3802; 0.4039 0.8647 0.1309; 0.4250 0.5921 0.8264; 0.3192 0.5894 0.5716; 0.4354 0.5875 0.3142; 0.3113 0.5938 0.0752; 0.3516 0.3577 0.8742; 0.3833 0.3571 0.6217; 0.3658 0.3535 0.3733; 0.3827 0.3507 0.1247; 0.4308 0.0920 0.8239; 0.3141 0.0868 0.5730; 0.4315 0.0897 0.3274; 0.3177 0.0920 0.0717; 0.1088 0.8990 0.8772; 0.1307 0.8879 0.6340; 0.1202 0.8935 0.3851; 0.1395 0.8829 0.1369; 0.1747 0.6641 0.8222; 0.0662 0.6542 0.5865; 0.1801 0.6522 0.3361; 0.0686 0.6553 0.0893; 0.1023 0.4017 0.8693; 0.1371 0.3911 0.6201; 0.1129 0.3867 0.3715; 0.1287 0.3865 0.1222; 0.1766 0.1601 0.8193; 0.0651 0.1547 0.5667; 0.1778 0.1536 0.3148; 0.0529 0.1432 0.0613"}}, "notes_on_the_results": {"doubts": ["The polar phase's softest strain has a modulus of 43 GPa in r²SCAN+rVV10, 37 GPa in r²SCAN, 40 GPa in PBEsol, 18 GPa in LDA and 40 GPa in HSE06, so the constants d that involve it are uncertain.", "In every method the tetragonal cell has distorted with the cell's own period, and only 38 to 48% of the Hf and Zr that could have eight bonds keep them. That can halve its permittivity."]}, "run_times": ["one phase's search with PET-MAD, and its r²SCAN+rVV10 relaxations in our DFT code, 3 runs (94 atoms): 1,760 to 1,953 s each on 4 vCPUs (AMD EPYC).", "one phase's search with PET-MAD, and its r²SCAN+rVV10 relaxations in our DFT code, 3 runs (94 atoms): 1,666 to 4,087 s each on 8 vCPUs (AMD EPYC).", "r²SCAN+rVV10 relaxations and responses to fields and strains, for 3 phases, in our DFT code (94 atoms): 7,028 s on 16 vCPUs (Intel Xeon).", "the phases relaxed again in r²SCAN, in our DFT code, with steps from PET-MAD (94 atoms): 966 s on 8 vCPUs (Intel Xeon).", "r²SCAN relaxations and responses to fields and strains, for 3 phases, in our DFT code (94 atoms): 2,825 s on 16 vCPUs (Intel Xeon 6975P-C).", "the phases relaxed again in PBEsol, in our DFT code, with steps from PET-MAD (94 atoms): 92 s on 8 vCPUs (AMD EPYC).", "PBEsol relaxations and responses to fields and strains, for 3 phases, in our DFT code (94 atoms): 1,035 s on 16 vCPUs (AMD EPYC).", "the phases relaxed again in LDA, in our DFT code, with steps from PET-MAD (94 atoms): 120 s on 8 vCPUs (AMD EPYC).", "LDA relaxations and responses to fields and strains, for 3 phases, in our DFT code (94 atoms): 1,932 s on 16 vCPUs (Intel Xeon).", "HSE06 relaxations and responses to fields and strains, for 3 phases, in our DFT code (94 atoms): 472 s on one H100."]}